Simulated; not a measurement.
{"formula": "Mg3Pt2Al", "space_group": "Fd-3m", "property": "Raman spectrum", "method": {"name": "harmonic modes at Γ, from force constants by perturbation theory in r²SCAN", "program": "The DFT code, with our own scripts for the modes and their symmetries", "known_error": "In our tests on 8 metals, half of 23 measured Raman lines were met within 2.1%, but three were 13 to 15% off."}, "notes": ["The lines' areas aren't calculated.", "The k-points can move a metal's low modes far: in our tests a denser mesh raised one by half in one metal, and made a large imaginary one real in another.", "The values leave out spin–orbit coupling."], "caution": "Some of these results are doubtful; see the notes after them.", "values": {"lines_allowed_by_symmetry": 9, "strongest_line_cm-1": null, "strongest_line_percent_of_area": null, "strongest_line_efficiency_1e-9_per_cm_per_sr": null, "total_efficiency_1e-9_per_cm_per_sr": null, "lines": [{"frequency_cm-1": 84, "symmetry": "T2g", "kinetic_energy_and_motion": "Pt 97%"}, {"frequency_cm-1": 91, "symmetry": "Eg", "kinetic_energy_and_motion": "Pt 98%"}, {"frequency_cm-1": 116, "symmetry": "T2g", "kinetic_energy_and_motion": "Pt 100%"}, {"frequency_cm-1": 120, "symmetry": "A1g", "kinetic_energy_and_motion": "Pt 100%"}, {"frequency_cm-1": 189, "symmetry": "Eg", "kinetic_energy_and_motion": "Mg 98%"}, {"frequency_cm-1": 202, "symmetry": "T2g", "kinetic_energy_and_motion": "Mg 99%"}, {"frequency_cm-1": 235, "symmetry": "T2g", "kinetic_energy_and_motion": "Mg 100%"}, {"frequency_cm-1": 240, "symmetry": "A1g", "kinetic_energy_and_motion": "Mg 100%"}, {"frequency_cm-1": 325, "symmetry": "T2g", "kinetic_energy_and_motion": "Mg 98%"}], "optical_modes_by_where_symmetry_allows_them": {"Raman": "2A1g + 2Eg + 5T2g", "infrared": "6T1u", "neither Raman nor infrared": "3A2u + 3Eu + 3T1g + 4T2u"}}, "structure": {"origin_choice": 2, "cell": {"a": 11.81}, "sites": [["Mg", "48f", 0.4271, 0.125, 0.125], ["Pt", "32e", 0.2154, 0.2154, 0.2154], ["Al", "16c", 0, 0, 0]], "relaxed_in": "r²SCAN", "starting_structure": "a measured one from the Crystallography Open Database"}, "ground_state": {"method": "r²SCAN", "program": "dft", "energy_above_hull_meV_per_atom": 0, "magnetic_order": "none"}, "notes_on_the_results": {"notes": ["In r²SCAN the crystal has no gap, so any laser would be in resonance.", "A separate calculation of its harmonic spectrum, by frozen waves, found no imaginary mode at its own wavevectors."]}, "run_times": {"this_property": ["r²SCAN DFPT Γ-point phonons with their ground state (24 atoms, 6×6×6 k-mesh): 24 min on 16 vCPUs (AMD EPYC)."]}}